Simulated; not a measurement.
{"formula": "LaBi3Se6", "space_group": "P2_1/m", "property": "point defect", "of": {"defect": "Se vacancy", "site": ["Se", "2e", 0.5723, 0.25, 0.3958]}, "method": {"name": "HSE06 supercell at one k-point, with the atoms held where r²SCAN+rVV10 left them after a search in PBEsol, and corrected for its size", "program": "VASP 6.6.1, with our DFT code for the band gap and the permittivities, and pydefect 0.10.1 for the correction", "known_error": "Seven anion vacancies' levels were 0.5 eV from measured ones on average."}, "notes": ["Only the nearest neighbours are listed, so longer bonds may be left out.", "The remaining notes are on the crystal's structure and ground state.", "Without spin–orbit coupling, the gap in r²SCAN+rVV10 of a compound of Pb, Bi or Po can be far wider than the real one, as it is in PbTe and Bi₂Te₃.", "With spin–orbit coupling a gap in r²SCAN+rVV10 is usually too narrow, so it needn't be nearer the real one than the gap without."], "caution": "Some of these results are doubtful; see the notes after them.", "structure": {"cell": {"a": 12.213, "b": 4.164, "c": 12.117, "beta": 108.36}, "sites": [["La", "2e", 0.1918, 0.25, 0.0419], ["Bi", "2e", 0.3385, 0.25, 0.4434], ["Bi", "2e", 0.5978, 0.25, 0.1505], ["Bi", "2e", 0.9711, 0.25, 0.6905], ["Se", "2e", 0.1193, 0.25, 0.4758], ["Se", "2e", 0.2439, 0.25, 0.8015], ["Se", "2e", 0.5723, 0.25, 0.3958], ["Se", "2e", 0.6065, 0.25, 0.9229], ["Se", "2e", 0.7701, 0.25, 0.7508], ["Se", "2e", 0.9669, 0.25, 0.1111]], "relaxed_in": "r²SCAN+rVV10", "starting_structure": "a calculated one from the Alexandria database"}, "values": {"host_band_gap_eV": 1.57, "stable_charges": [2, 0, -2], "further_charges_may_be_stable": true, "transition_levels": [{"charges": "+2/0", "above_valence_band_eV": 0.74, "below_conduction_band_eV": 0.83}, {"charges": "0/-2", "above_valence_band_eV": 1.27, "below_conduction_band_eV": 0.3}]}, "ground_state": {"method": "r²SCAN+rVV10", "program": "our DFT code", "energy_above_hull_meV_per_atom": 3, "magnetic_order": "none"}, "notes_on_the_results": {"notes": ["Charges from +2 to −2 were calculated, in a supercell of 60 atoms whose images lie 12.1 Å apart. There, at one mean-value k-point, away from Γ, VASP relaxed 15 defect structures with PBEsol, and then, with r²SCAN+rVV10, the best at each charge that the defect held. A relaxation stops, often at its first step in the second functional, once it is predicted to gain under 4 meV more in the first or 8 meV in the second, and that gain is counted. One that runs out of steps may have up to 50 meV left. The size correction (after Kumagai and Oba) uses a static permittivity of 24 to 43 by axis. Of three sites it is on the one that is lowest at a charge of +2, by 0.12 and 0.21 eV in PBEsol. Its other charges were started only there, and on another site its levels may differ. Of the six sites that Se has, only three were calculated.", "VASP then ran HSE06 on five of the defect's structures and on the perfect cell, with the atoms held. Those are the states that were stable in r²SCAN or might become so, and the hybrid hasn't tested any other charge. The valence-band top is the perfect cell's highest level, moved by r²SCAN's step from its k-point to the true top, and the gap of 1.6 eV is HSE06's by our DFT code. These values leave out spin–orbit coupling, which narrows the ground state's gap by 0.72 eV.", "As the Fermi level rises through the gap, the defect's charge goes from +2 to 0, then −2. (+2/0) lies 0.74 eV above the valence-band top and 0.83 eV below the conduction-band bottom. It takes more than one electron at once (negative U), and there the charge +1 lies 0.16 eV higher. (0/−2) lies 1.27 eV above the valence-band top and 0.30 eV below the conduction-band bottom. It takes more than one electron at once (negative U), and there the charge −1 lies 0.32 eV higher.", "Counting from the valence-band top, the study from r²SCAN+rVV10's energies, in the same gap, has (+2/0) at 0.61 eV; (0/−2) at 1.20 eV.", "At a charge of +2, its 4 nearest Bi (at first 2.83 to 3.09 Å away) move by up to 0.3 Å outwards. At a charge of 0, its 4 nearest Bi (at first 2.83 to 3.09 Å away) move by 0.1 to 0.3 Å inwards. At a charge of −2, one Bi atom nearby moves 1.3 Å towards the site, and then has 3 Se at 2.94 to 3.33 Å and 2 Bi at 3.20 to 3.59 Å.", "That near the conduction-band bottom, and at so high a charge, (0/−2) may not lie in the gap at all, given the error of the correction for the cell's size.", "The study in r²SCAN has these doubts, which the hybrid hasn't tested. With the Fermi level at the conduction-band bottom, Bi on Se's site and a distant vacancy of Bi together cost 1.2 eV less, so there this vacancy may turn into such a pair.", "The remaining notes are on the crystal's structure and ground state.", "The ground state's band edges weren't searched for again with spin–orbit coupling, so its gap with that may be too wide."]}, "run_times": {"this_property": ["Our DFT code, r²SCAN single point (20 atoms, 18 k-points): 16 s on 4 vCPUs (AMD EPYC).", "Our DFT code, r²SCAN single point (20 atoms, 81 k-points): 19 s on 16 vCPUs (Intel Xeon).", "Our DFT code, r²SCAN single point with band energies, 2 runs (20 atoms, 18 k-points): 16 s (bands at 34 k-points) and 33 s (bands at 67 k-points) on 16 vCPUs (AMD EPYC).", "Our DFT code, r²SCAN single point with band energies, 2 runs (20 atoms): 26 s (18 k-points, bands at 11 k-points) and 33 s (36 k-points, bands at 4 k-points) on 4 vCPUs (AMD EPYC).", "Our DFT code, HSE06 single point with band energies (20 atoms, 36 k-points, bands at 4 k-points): 94 min on 32 vCPUs (AMD EPYC).", "Our DFT code, r²SCAN DFPT Γ-point phonons, permittivity and Born charges with their ground state (20 atoms, 48 k-points, further k-points of its own for the field's response): 6.4 min on 16 vCPUs (AMD EPYC).", "pydefect, finite-size charge corrections, 20 runs: 1 to 3 s each on 4 vCPUs (AMD EPYC), summing to 42 s.", "Its runs, timed or not, include those on the perfect crystal, and the semilocal search for the defect's structures."]}}